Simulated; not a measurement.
{"formula": "RbCuO2", "space_group": "Cmcm", "property": "dielectric response", "method": {"name": "r²SCAN perturbation theory, at 0 K", "program": "dft", "known_error": "In our tests against measurements, in r²SCAN, electronic permittivities under 5, in transition metals' compounds, were typically 10% off (4 crystals), and static ones under 20 were 4% off (85, mostly measured at room temperature)."}, "notes": ["In our tests on crystals that have gaps under 1.5 eV and no Pb or Bi, the electronic permittivity was up to 40% off.", "Our six compounds of Cu had electronic permittivities 15 to 38% too high.", "The indices and the reflectance, at normal incidence, hold well below the gap and above the vibrations, and the polarisability is by Clausius and Mossotti's relation. A single permittivity is a mean over directions, and the single index and the reflectance follow from the mean electronic permittivity. The principal indices are listed lowest first, and the birefringence is their spread.", "Tensors have x along a and y in the plane of a and b, and a Born tensor is that of the atom at its site's listed position, with a row for each direction of the field.", "The listed frequencies are harmonic, at Γ and transverse, with each degenerate set given once. Stability away from Γ wasn't calculated.", "The remaining notes are on the crystal's structure and ground state.", "In our tests on oxides and fluorides of Cu or Ag that is beyond divalent, the gap in r²SCAN was typically 45 to 65% narrower than HSE06's, which may itself be too wide."], "caution": "Some of these results are doubtful; see the notes after them.", "values": {"static_permittivity": 6.14, "electronic_permittivity": 3.58, "ionic_permittivity": 2.56, "refractive_index": 1.89, "principal_refractive_indices": [1.508, 1.707, 2.359], "birefringence": 0.851, "reflectance_below_the_gap": 0.095, "electronic_polarisability_Å3_per_formula_unit": 8.59, "static_permittivity_tensor": [[4.2, 0, 0], [0, 4.74, 0], [0, 0, 9.48]], "electronic_permittivity_tensor": [[2.27, 0, 0], [0, 2.91, 0], [0, 0, 5.57]], "born_charges_e": [{"site": "Rb", "mean": 1.23, "tensor": [[1.25, 0, 0], [0, 1.43, 0], [0, 0, 1.02]]}, {"site": "Cu", "mean": 1.8, "tensor": [[0.19, 0, 0], [0, 0.84, 0], [0, 0, 4.37]]}, {"site": "O", "mean": -1.52, "tensor": [[-0.72, 0, 0], [0, -1.14, 0], [0, 0.04, -2.69]]}], "infrared_active_frequencies_cm-1": [75, 110, 133, 335, 478, 615, 617, 683], "permittivity_that_each_adds": [0.64, 0.54, 0.54, 0.1, 0.0, 0.0, 0.67, 0.07], "other_optical_frequencies_cm-1": [69, 83, 96, 128, 131, 195, 236, 269, 375, 514, 625, 628, 637], "highest_polar_longitudinal_frequency_cm-1": 719}, "structure": {"cell": {"a": 4.84, "b": 11.878, "c": 5.407}, "sites": [["Rb", "4c", 0, 0.1915, 0.25], ["Cu", "4c", 0, 0.498, 0.25], ["O", "8f", 0, 0.3976, -0.0038]], "relaxed_in": "r²SCAN", "starting_structure": "a measured one from the Crystallography Open Database"}, "ground_state": {"method": "r²SCAN", "program": "dft", "energy_above_hull_meV_per_atom": 0, "magnetic_order": "none"}, "notes_on_the_results": {"notes": ["The k-mesh may be coarse for the vibrations. It wasn't refined further, since a small error in their forces would change the static permittivity by under 4%.", "Of the 2.56 that the ions add to the mean permittivity, 0.67 comes from the vibration at 617 cm⁻¹ (kinetic energy 68% O and 32% Cu), 0.64 from that at 75 cm⁻¹ (53% Rb, 33% Cu and 15% O) and 0.54 from that at 110 cm⁻¹ (53% Rb, 34% Cu and 13% O). The polar vibrations' mean frequency, weighted by what each adds and taken over inverse squares, is 115 cm⁻¹.", "The lowest optical vibration's kinetic energy is 60% Rb and 39% O, and the highest one's 67% O and 33% Cu.", "The structure's symmetry forbids piezoelectricity."]}, "run_times": {"this_property": ["r²SCAN DFPT Γ-point phonons, permittivity and Born charges with their ground state (8 atoms, 96 k-points, further k-points of its own for the field's response): 60 s on 4 vCPUs (Intel Xeon Platinum 8488C)."]}}